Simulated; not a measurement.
{"formula": "LiCeEuSe3", "space_group": "Cmcm", "property": "effective masses", "method": {"name": "r²SCAN+rVV10 without spin–orbit coupling or phonons, as the bare bands' conductivity masses, averaged over each edge's carriers at 300 K", "program": "The DFT code and BoltzTraP2 26.3.1", "known_error": "We have no test on magnets or on bands as narrow as its holes', whose masses depend strongly on the functional, and whose real carriers often hop as small polarons."}, "notes": ["A carrier's mass is the harmonic mean over directions.", "The distance to the next band is the least at one k-point, among the states within 0.1 eV of the edge.", "A density-of-states mass is that of one band with both spins which would hold as many carriers.", "Spin–orbit coupling on its heavy atoms can change the masses markedly.", "The moments are held in their order, which a real crystal may have lost at 300 K. Another order, even of nearly the same energy, can halve or double a heavy mass.", "Values are capped at 50 mₑ. A heavier mass is only rough, and the interpolation's noise can make it far too light.", "r²SCAN+rVV10 puts europium's filled 4f states too high, so the holes here may be theirs where a real crystal's aren't.", "Coordinates of k are in the reciprocal axes of the conventional cell.", "The remaining notes are on the crystal's structure and ground state.", "r²SCAN leaves the 4f electron of trivalent Ce at the Fermi level, which can make an insulator a metal. A partly filled 4f shell has several states in r²SCAN, and a calculation can end in one that is up to 0.1 eV per atom above the lowest. r²SCAN can make the volume of a compound of divalent Eu 5% too small.", "r²SCAN puts europium's filled 4f states too high, so the real gap may be much wider than r²SCAN's.", "r²SCAN+rVV10 can choose the wrong magnetic order, or give one to a crystal that really has none."], "caution": "Some of these results are doubtful; see the notes after them.", "values": {"electron_mass_mₑ": 1.0, "electron_masses_by_direction_mₑ": {"along a": 0.75, "along b": 1.0, "along c": 1.5}, "electron_density_of_states_mass_mₑ": 0.77, "effective_density_of_conduction_states_at_300_K_per_cm3": 1.7e+19, "conduction_bottom_at": "zone-boundary point k = (0, 1, 0)", "distance_to_the_next_conduction_band_of_its_spin_eV": 0.19, "distance_to_the_conduction_bottom_of_the_other_spin_eV": 0.19, "hole_mass_mₑ": "over 50", "hole_masses_by_direction_mₑ": {"along a": "over 50", "along c": "over 50", "along b": "over 50"}, "hole_density_of_states_mass_mₑ": 49, "effective_density_of_valence_states_at_300_K_per_cm3": 8.7e+21, "valence_top_at": "near k = (0.09, 0.82, 0)", "distance_to_the_next_valence_band_of_its_spin_eV": 0.0, "distance_to_the_valence_top_of_the_other_spin_eV": 1.84}, "structure": {"cell": {"a": 4.2, "b": 13.302, "c": 11.082}, "sites": [["Li", "4c", 0, 0.4778, 0.25], ["Ce", "4a", 0, 0, 0], ["Eu", "4c", 0, 0.7536, 0.25], ["Se", "4c", 0, 0.0848, 0.25], ["Se", "8f", 0, 0.3574, 0.0771]], "relaxed_in": "r²SCAN+rVV10", "starting_structure": "a calculated one from the Open Quantum Materials Database"}, "ground_state": {"method": "r²SCAN+rVV10", "program": "dft", "energy_above_hull_meV_per_atom": 60, "magnetic_order": "ferromagnetic", "kind_of_order_is_decided_in_this_method": false}, "notes_on_the_results": {"notes": ["The valence band comes within 0.02 eV of its top at the zone-boundary point k = (0, 1, 0) too.", "Holes, whose edge lies at a point near k = (0.09, 0.82, 0): 120 mₑ along a, 190 along c and 280 along b, with a harmonic mean of 170. Their band comes within 0.02 eV of that edge at the zone-boundary point k = (0, 1, 0), where the gap counts as direct. Their density-of-states mass, that of one band with both spins which would hold as many carriers as all their valleys do, is 49.3 mₑ. At the edge's own wavevector, the next band of its spin lies 0.02 eV lower. Among the states within 0.1 eV of the edge, that vertical distance falls to zero. The other spin's edge lies about 1.84 eV lower.", "The gap of these bands, 0.16 eV, is well under HSE06's, 1.45, so their edges may be other states than the real ones, or have other shapes.", "The conduction band may be cerium's 4f, which r²SCAN misplaces.", "The interpolation failed our checks on a uniform k-mesh of 160 points, so these masses are from one of 450, with any finer points near the band edges.", "The remaining notes are on the crystal's structure and ground state.", "The magnetic order is undecided, since the states that were compared may fill their orbitals differently."]}, "run_times": {"this_property": ["r²SCAN+rVV10 single point with band energies, 14 runs (12 atoms, 288 k-points, spin-polarised): from 2.5 min (bands at 38 k-points) to 9.0 min (bands at 125 k-points) on 16 vCPUs (Intel Xeon), summing to 81 min.", "BoltzTraP2, band interpolation and Boltzmann transport (12 atoms, 20 bands, 261 irreducible k-points): 13 s on 4 vCPUs (Intel Xeon).", "BoltzTraP2, band interpolation and Boltzmann transport (12 atoms, 20 bands, 729 irreducible k-points): 57 s on 32 vCPUs (AMD EPYC).", "Together these used 22 vCPU-hours."]}}